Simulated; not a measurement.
{"material": "HfO2 with Y on 12.5% of the cation sites and compensating vacancies on 3.12% of the O sites, with the dopants filling adjacent cation planes in turn, normal to the polar phase's b axis, stress-free", "series": ["HfO2 with 4 Y on cation sites and 2 anion vacancies, in a cell of 32 formula units, stress-free: the dopants' arrangement changes", "HfO2 with 4 X on cation sites and 2 anion vacancies, in a cell of 32 formula units, with the dopants filling adjacent cation planes in turn, normal to the polar phase's b axis, stress-free: the element X changes", "HfO2 with 2n Y on cation sites and n anion vacancies, in a cell of 32 formula units, with the dopants filling adjacent cation planes in turn, normal to the polar phase's b axis, stress-free: the number n changes"], "method": "Plane-wave PAW DFT in our DFT code, with static nuclei, in a neutral periodic cell of 32 formula units, Hf28Y4O62. Structures were searched with the learned potential PET-MAD, which also proposed the steps, and relaxed on r²SCAN+rVV10's forces at the k-point (¼, ¼, ¼). Values in r²SCAN, PBEsol and LDA are each relaxed again in that functional, on its own lattice, and HSE06's are single points on the r²SCAN+rVV10 structures. Energies, gaps and charges are taken on four k-points that include Γ, after a search for lower electronic states, which also tries spin in the main method, and in the others if the gap is narrow. A gap is between the last filled and the first empty level there, a defect's included. The smooth cutoff is centred at 570 eV, or 510 eV in HSE06. The cell's edges are free and its angles held. The polar phase's long axis is a, its polar and spacer layers alternate along b, and its polar axis is c. Space groups are those of the pure oxides. The starting state was tested for a plateau by relaxing its atoms further, towards 0.001 eV/Å, and then its cell if they moved, and any fall of over 0.5 meV per formula unit was kept. The reversed states and any minimum on a route weren't tested so. Coordinations are Hoppe's effective ones, with their weighted bond lengths. The dopants' and vacancies' sites aren't searched again in the reversed state, so it can differ in energy. Uniform reversal is a climbing elastic band on which the rows of anions along c are held in step, as is the ions' net shift along a and b. The atoms are otherwise free. A barrier is its top over the starting state. That top wasn't tested for a second unstable direction, so a lower way may lie beside it. The polarisation is half the charge that a reversal moves along c, by Berry phases. Those phases, and the images' and the reversed state's energies, are at (¼, ¼, ¼). The steepest slope is the field along c at which the band's own path would run downhill throughout. Nothing is relaxed in a field, so it only estimates the intrinsic coercive field. Real films switch by nuclei and moving walls, at lower fields. The free path holds no atoms, and its barrier depends on the cell's size. It was searched with PET-MAD, on which its way between the saddles rests. The other methods have only the saddle that is highest in the main one.", "known_errors": ["The checks against measurements give mean differences, for r²SCAN+rVV10 unless another method is named. Our marks were set beforehand. A value's is in brackets, and changes between compositions or stresses have to be within 50% of their size, with 80% going the right way.", "The polarisation by the tetragonal route, against spontaneous ones inferred from Y-doped HfO2 films: 12% off on 3 values (mark 20%). This met our marks.", "That polarisation, against √3 times the remanent one of (111) HfO2 films with Ce, Y or Zr: 2.1 times as large on 5 values (mark 20%); the changes are 46% off; 2 of 2 go the right way. This missed our marks. A remanent value counts only the part of a film that is polar and switches.", "The steepest slope of a uniform reversal's energy against its polarisation, on the route where it's least, against the coercive fields along c of (111) HfO2 films with Ce, Y or Zr: 7.7 times as large on 5 values (mark 50%). This missed our marks. Films switch by nuclei and moving walls.", "Barriers have no measured values. Other dopants weren't checked, nor the effects of vacancies or strain.", "VASP's r²SCAN+rVV10 differs by 4% on 22 barriers (of 74 meV per formula unit on average).", "In undoped crystals, on 24 barriers (of 106 meV per formula unit on average), the differences from the RPA are 5% for r²SCAN+rVV10, 7% for r²SCAN, 5% for PBEsol, 9% for LDA and 12% for HSE06.", "The free path is searched twice, the second time harder, and the lower sound one is kept. ", "Our DFT code warns that the Berry phases' mesh is coarse, but 2×2×4 k-points changed 15 polarisations by 0.3% at most.", "Another quasi-random arrangement of the dopants changed 48 uniform barriers by 11% on average, and 37 meV per formula unit at most."], "starting_state": {"r²SCAN+rVV10": {"a_b_c_A": [5.232, 5.068, 5.089], "volume_per_cation_site_A3": 33.73, "by_element": {"Y": {"coordination": 6.5, "bond_A": 2.269, "bader_charge_e": 2.24}, "Hf": {"coordination": 6.6, "bond_A": 2.127, "bader_charge_e": 2.72}, "O": {"coordination": 3.4, "bond_A": 2.138, "bader_charge_e": -1.37}}, "mean_anion_shifts_from_fluorite_A": {"tetragonal_along_a": 0.309, "polar_along_c": 0.243, "antipolar_along_c": 0.242}}, "gap_eV": {"r²SCAN+rVV10": 4.24, "HSE06": 5.39}}, "uniform_reversal": {"by the tetragonal structure": {"motion": "The threefold oxygens go back through their fluorite sites, and the same layers end polar.", "no_band_to_a_reversed_state": "In r²SCAN+rVV10 the reversed state distorted past our own limits for counting it as that phase, or changed its variant. It ended 0.26 Å rms from the pure polar phase, with 4 atoms over 0.7 Å from its sites, and 24% of the way to the antipolar phase.", "r²SCAN+rVV10": {"tetragonal_minimum": "a distorted one, in which only 43% of the Hf and Zr that could have eight bonds keep them", "anions'_mean_travel_against_the_cations_A": 0.267, "effective_charge_of_an_anion_over_that_travel_e": -1.98, "images": {"charge_switched_uC_per_cm2": [0.0, 4.6, 11.9, 23.0, 31.8, 41.3, 48.6], "energy_meV_per_formula_unit": [0.0, 17.3, 48.2, 61.4, 49.0, 17.5, -0.7], "largest_force_left_eV_per_A": 0.04}}, "top": {"r²SCAN+rVV10": {"a_b_c_A": [5.172, 5.112, 5.115], "volume_per_cation_site_A3": 33.81, "by_element": {"Y": {"coordination": 7.1, "bond_A": 2.295, "bader_charge_e": 2.25}, "Hf": {"coordination": 6.4, "bond_A": 2.123, "bader_charge_e": 2.73}, "O": {"coordination": 3.3, "bond_A": 2.14, "bader_charge_e": -1.38}}, "mean_anion_shifts_from_fluorite_A": {"tetragonal_along_a": 0.22, "polar_along_c": 0.11, "antipolar_along_c": 0.112}}, "gap_eV": {"r²SCAN+rVV10": 4.74, "HSE06": 5.86}}}, "with the layers changing roles": {"motion": "The spacer layers turn polar as the polar ones turn into spacers. Halfway is the Pbcn structure, or the tetragonal one where the antipolar shift vanishes.", "barrier_meV_per_formula_unit": {"r²SCAN+rVV10": 60.7, "r²SCAN": 57.7, "PBEsol": 53.3, "LDA": 51.7, "HSE06": 56.0}, "polarisation_uC_per_cm2": {"r²SCAN+rVV10": 43.0, "r²SCAN": 40.6, "PBEsol": 41.9, "LDA": 42.9}, "steepest_slope_as_a_field_there_and_back_MV_per_cm": {"r²SCAN+rVV10": [12.0, 9.4], "r²SCAN": [12.2, 9.1], "PBEsol": [10.8, 7.5], "LDA": [11.0, 5.8]}, "reversed_state's_energy_meV_per_formula_unit": {"r²SCAN+rVV10": 35.8, "r²SCAN": 32.6, "PBEsol": 34.7, "LDA": 39.8}, "antipolar_shift_near_halfway_A": {"r²SCAN+rVV10": 0.03, "r²SCAN": 0.04, "PBEsol": 0.05, "LDA": 0.03}, "r²SCAN+rVV10": {"anions'_mean_travel_against_the_cations_A": 0.479, "effective_charge_of_an_anion_over_that_travel_e": -1.95, "images": {"charge_switched_uC_per_cm2": [0.0, 4.6, 9.7, 15.6, 22.2, 29.7, 39.5, 46.2, 55.1, 64.2, 67.1, 72.8, 77.5, 81.9, 86.0], "energy_meV_per_formula_unit": [0.0, 3.6, 13.9, 28.8, 42.8, 51.5, 54.1, 54.4, 57.5, 60.7, 60.5, 56.2, 48.0, 39.6, 35.8], "largest_force_left_eV_per_A": 0.05}}, "top": {"r²SCAN+rVV10": {"a_b_c_A": [5.207, 5.102, 5.086], "volume_per_cation_site_A3": 33.78, "by_element": {"Y": {"coordination": 6.8, "bond_A": 2.272, "bader_charge_e": 2.24}, "Hf": {"coordination": 6.3, "bond_A": 2.124, "bader_charge_e": 2.73}, "O": {"coordination": 3.3, "bond_A": 2.14, "bader_charge_e": -1.38}}, "mean_anion_shifts_from_fluorite_A": {"tetragonal_along_a": 0.26, "polar_along_c": -0.101, "antipolar_along_c": 0.101}}, "gap_eV": {"r²SCAN+rVV10": 4.33, "HSE06": 5.44}}}, "across the cation planes": {"motion": "The threefold oxygens go on through a plane of cations, by the Pbcm structure. That moves charge the opposite way to the other two routes.", "barrier_meV_per_formula_unit": {"r²SCAN+rVV10": 165.5, "r²SCAN": 174.6, "PBEsol": 163.5, "LDA": 165.4, "HSE06": 188.9}, "polarisation_uC_per_cm2": {"r²SCAN+rVV10": 69.3, "r²SCAN": 70.0, "PBEsol": 69.1, "LDA": 69.6}, "steepest_slope_as_a_field_there_and_back_MV_per_cm": {"r²SCAN+rVV10": [17.8, 19.3], "r²SCAN": [18.1, 20.2], "PBEsol": [17.5, 19.7], "LDA": [18.7, 19.9]}, "reversed_state's_energy_meV_per_formula_unit": {"r²SCAN+rVV10": 17.6, "r²SCAN": 15.9, "PBEsol": 16.3, "LDA": 18.6}, "r²SCAN+rVV10": {"anions'_mean_travel_against_the_cations_A": 0.748, "effective_charge_of_an_anion_over_that_travel_e": -2.01, "images": {"charge_switched_uC_per_cm2": [0.0, 7.0, 17.5, 33.2, 54.1, 77.5, 92.4, 106.5, 119.8, 130.5, 138.7], "energy_meV_per_formula_unit": [0.0, 10.8, 48.6, 99.5, 153.4, 165.1, 151.9, 106.8, 54.9, 25.9, 17.6], "largest_force_left_eV_per_A": 0.04}}, "top": {"r²SCAN+rVV10": {"a_b_c_A": [5.25, 4.996, 5.065], "volume_per_cation_site_A3": 33.21, "by_element": {"Y": {"coordination": 6.2, "bond_A": 2.262, "bader_charge_e": 2.23}, "Hf": {"coordination": 6.2, "bond_A": 2.115, "bader_charge_e": 2.71}, "O": {"coordination": 3.1, "bond_A": 2.117, "bader_charge_e": -1.37}}, "mean_anion_shifts_from_fluorite_A": {"tetragonal_along_a": 0.335, "polar_along_c": 0.655, "antipolar_along_c": 0.65}}, "gap_eV": {"r²SCAN+rVV10": 3.95, "HSE06": 5.02}}}}, "easiest_uniform_route": {"r²SCAN+rVV10": "with the layers changing roles", "r²SCAN": "with the layers changing roles", "PBEsol": "with the layers changing roles", "LDA": "with the layers changing roles", "HSE06": "with the layers changing roles"}, "lowest_free_path_found": {"search": "PET-MAD relaxed 8 paths, towards 2 reversed states. The one that was kept, by its r²SCAN+rVV10 top, began as the route with the layers changing roles, taken as a moving front. It has 3 high summits in PET-MAD, of which r²SCAN+rVV10 refined 1.", "barrier_meV_per_formula_unit": {"r²SCAN+rVV10": 46.6, "r²SCAN": 44.3, "PBEsol": 43.1, "LDA": 45.0, "HSE06": 40.3}, "r²SCAN+rVV10": {"barrier_eV_per_cell": 1.49, "barrier_over_the_lowest_uniform_one": 0.77, "rows_of_oxygen_at_the_top": {"under a fifth of the way": 2, "on their way": 5, "over four fifths of the way": 9}}, "top": {"r²SCAN+rVV10": {"a_b_c_A": [5.213, 5.101, 5.102], "volume_per_cation_site_A3": 33.92, "by_element": {"Y": {"coordination": 6.8, "bond_A": 2.278, "bader_charge_e": 2.25}, "Hf": {"coordination": 6.4, "bond_A": 2.124, "bader_charge_e": 2.73}, "O": {"coordination": 3.3, "bond_A": 2.14, "bader_charge_e": -1.38}}, "mean_anion_shifts_from_fluorite_A": {"tetragonal_along_a": 0.277, "polar_along_c": -0.13, "antipolar_along_c": 0.158}}, "gap_eV": {"r²SCAN+rVV10": 4.44, "HSE06": 5.56}}}, "changes": {"from": "HfO2 with Y on 12.5% of the cation sites and compensating vacancies on 3.12% of the O sites, stress-free", "the barrier to uniform reversal with the layers changing roles, in meV per formula unit": {"r²SCAN+rVV10": 11.4, "r²SCAN": 8.9, "PBEsol": 7.1, "HSE06": 10.1, "methods_agree_on_the_sign": "yes"}, "the barrier to uniform reversal across the cation planes, in meV per formula unit": {"r²SCAN+rVV10": -16.2, "r²SCAN": -15.4, "PBEsol": -13.2, "LDA": -12.0, "HSE06": -15.2, "methods_agree_on_the_sign": "yes"}, "the barrier on the lowest free path found, in meV per formula unit": {"r²SCAN+rVV10": 10.9, "r²SCAN": 8.2, "PBEsol": 10.2, "LDA": 14.1, "HSE06": 7.7, "methods_agree_on_the_sign": "yes", "note": "The two paths lead to different reversed states, by different routes, which the methods can rank differently. The two paths differ in kind, as only one has its rows in step at its top."}, "the polarisation that reverses across the cation planes, in μC/cm²": {"r²SCAN+rVV10": -0.9, "r²SCAN": -0.5, "PBEsol": -0.8, "LDA": -1.3, "methods_agree_on_the_sign": "yes"}}, "r²SCAN+rVV10_structure_at_the_top_with_the_layers_changing_roles": {"cell_A": [[10.415, 0.0, 0.0], [0.0, 10.204, 0.0], [0.0, 0.0, 10.172]], "fractional_positions": {"Y": "0.0075 0.0066 0.0195; 0.9947 0.0156 0.5089; 0.2515 0.0097 0.7721; 0.7486 0.9978 0.7671", "Hf": "0.9864 0.2616 0.2799; 0.9902 0.2554 0.7757; 0.0143 0.4886 0.0251; 0.0028 0.5029 0.5308; 0.0148 0.7287 0.2516; 0.9788 0.7397 0.7821; 0.2415 0.9946 0.2752; 0.2585 0.2504 0.0206; 0.2614 0.2501 0.5260; 0.2423 0.4843 0.2795; 0.2408 0.5061 0.7722; 0.2578 0.7661 0.0210; 0.2704 0.7428 0.5102; 0.5045 0.0066 0.0172; 0.5076 0.9985 0.5210; 0.4949 0.2565 0.2706; 0.4951 0.2536 0.7789; 0.5047 0.4975 0.0236; 0.5055 0.4957 0.5262; 0.5027 0.7515 0.2578; 0.4887 0.7535 0.7777; 0.7412 0.0187 0.2594; 0.7643 0.2595 0.0234; 0.7508 0.2555 0.5334; 0.7422 0.5046 0.2781; 0.7395 0.5005 0.7752; 0.7589 0.7677 0.0297; 0.7466 0.7429 0.5249", "O": "0.1796 0.1033 0.1200; 0.0892 0.1095 0.3471; 0.1455 0.1202 0.6170; 0.1082 0.1406 0.8813; 0.1070 0.3608 0.1501; 0.1434 0.3579 0.3997; 0.1020 0.3850 0.6519; 0.1545 0.3818 0.9032; 0.1596 0.6143 0.1347; 0.0994 0.6017 0.3802; 0.1440 0.6482 0.6337; 0.0794 0.6038 0.8752; 0.1199 0.8613 0.1514; 0.1384 0.8633 0.4124; 0.1348 0.8566 0.8775; 0.4176 0.1518 0.1242; 0.3409 0.1342 0.3789; 0.4055 0.1352 0.6302; 0.3607 0.1437 0.8870; 0.3560 0.3905 0.1465; 0.3942 0.3792 0.3997; 0.3509 0.3811 0.6498; 0.3987 0.3899 0.8955; 0.4133 0.6504 0.1152; 0.3515 0.6285 0.3695; 0.4013 0.6286 0.6311; 0.3301 0.6470 0.8752; 0.3620 0.8919 0.1415; 0.4082 0.8752 0.3873; 0.3496 0.8759 0.6320; 0.3928 0.8844 0.8968; 0.6535 0.1311 0.1257; 0.5876 0.1144 0.3707; 0.6466 0.1155 0.6176; 0.5991 0.1166 0.8784; 0.6076 0.3853 0.1544; 0.6463 0.3752 0.3989; 0.6012 0.3668 0.6462; 0.6471 0.3680 0.8992; 0.6593 0.6310 0.1385; 0.6000 0.6266 0.3880; 0.6503 0.6068 0.6296; 0.5788 0.6042 0.8716; 0.6110 0.8863 0.1499; 0.6849 0.8863 0.4011; 0.6015 0.8594 0.6396; 0.6334 0.8579 0.9019; 0.8970 0.1449 0.1443; 0.8436 0.1362 0.3901; 0.8937 0.1431 0.6421; 0.8553 0.1448 0.8912; 0.8573 0.3924 0.1522; 0.8920 0.3944 0.4027; 0.8489 0.3802 0.6534; 0.8974 0.3887 0.9005; 0.9136 0.6386 0.1149; 0.8540 0.6597 0.3743; 0.8917 0.6203 0.6401; 0.8265 0.6442 0.8794; 0.8638 0.8806 0.1676; 0.8821 0.8635 0.6157; 0.8862 0.8766 0.8920"}}, "run_times": ["tighter r²SCAN+rVV10 relaxations of the phases in our DFT code, 4 runs (94 atoms): 64 to 113 s each on 8 vCPUs (AMD EPYC 9755).", "one route's r²SCAN+rVV10 relaxations and elastic bands in our DFT code, with starts and steps from PET-MAD, 3 runs (94 atoms): 1,516 to 2,108 s each on 8 vCPUs (AMD EPYC 9755, Intel Xeon Platinum 8488C).", "a search for paths with PET-MAD, and its r²SCAN+rVV10 saddles in our DFT code, 2 runs (94 atoms): 806 to 1,562 s each on 16 vCPUs (Intel Xeon 6975P-C).", "r²SCAN+rVV10 single points in our DFT code, with a search for lower electronic states and Bader charges (94 atoms): 2,039 s on 8 vCPUs (AMD EPYC 9755).", "the phases, bands and saddle relaxed again in r²SCAN, in our DFT code, with steps from PET-MAD (94 atoms): 1,552 s on 8 vCPUs (AMD EPYC 9755).", "tighter r²SCAN relaxations of the phases in our DFT code (94 atoms): 226 s on 8 vCPUs (AMD EPYC 9755).", "r²SCAN single points in our DFT code, with a search for lower electronic states (94 atoms): 813 s on 8 vCPUs (AMD EPYC 9755).", "the phases, bands and saddle relaxed again in PBEsol, in our DFT code, with steps from PET-MAD (94 atoms): 1,521 s on 8 vCPUs (AMD EPYC 9755).", "tighter PBEsol relaxations of the phases in our DFT code (94 atoms): 256 s on 8 vCPUs (Intel Xeon Platinum 8488C).", "PBEsol single points in our DFT code, with a search for lower electronic states (94 atoms): 175 s on 8 vCPUs (AMD EPYC 9755).", "the phases, bands and saddle relaxed again in LDA, in our DFT code, with steps from PET-MAD (94 atoms): 1,961 s on 8 vCPUs (AMD EPYC 9755).", "tighter LDA relaxations of the phases in our DFT code (94 atoms): 202 s on 8 vCPUs (AMD EPYC 9755).", "LDA single points in our DFT code, with a search for lower electronic states (94 atoms): 168 s on 8 vCPUs (AMD EPYC 9755).", "HSE06 single points in our DFT code, with a search for lower electronic states (94 atoms): 70 s on one H100.", "r²SCAN+rVV10 single points in our DFT code, with a search for lower electronic states and Berry phases (94 atoms): 2,380 s on 8 vCPUs (AMD EPYC 9755).", "r²SCAN single points in our DFT code, with a search for lower electronic states and Berry phases (94 atoms): 1,603 s on 8 vCPUs (AMD EPYC 9755).", "PBEsol single points in our DFT code, with a search for lower electronic states and Berry phases (94 atoms): 496 s on 8 vCPUs (AMD EPYC 9755).", "LDA single points in our DFT code, with a search for lower electronic states and Berry phases (94 atoms): 526 s on 8 vCPUs (Intel Xeon 6975P-C)."]}